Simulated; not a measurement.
{"formula": "InMo3Te3", "space_group": "P6_3/m", "property": "Seebeck coefficient against doping and temperature", "of": {"carriers": "electrons"}, "method": {"name": "Boltzmann equation at a constant relaxation time, on HSE06's bands with spin–orbit coupling, as our own script fitted them to its levels and r²SCAN's", "program": "The DFT code and BoltzTraP2 26.3.1", "known_error": "In our tests on five undoped semimetals at 300 K, it had the wrong sign in two, and missed the measured coefficients by 8 to 79 μV/K, while it gave another, Fe₂VAl, a false gap of about 1 eV. In later tests with the DFT code on ScAs and WSi₂, whose bands overlap by over 1 eV, it had the right signs, and missed their small coefficients by up to 7 μV/K. Our only test on a doped crystal whose bands overlap by over 0.1 eV in r²SCAN was Cu₃SbSe₄, which is really a semiconductor, and there it missed measured coefficients by up to 370 μV/K."}, "notes": ["BoltzTraP2 interpolated the bands from 379 k-points that symmetry leaves distinct, and misses further points near the edges by about 12 meV.", "Each mass is that of one parabolic band with as many electrons and the same conductivity or Seebeck coefficient. Those are of the electrons alone, and count the undoped crystal's own among them.", "While one sign of carrier conducts, the coefficient depends on how the relaxation time changes with energy, and not on its length. The second set of values has scattering in proportion to the density of states, which in doped crystals missed measurements by more, nearly always falling short, and sometimes had the wrong sign. Among undoped semimetals it had the measured sign in CoSi, NbP, NbAs, TaAs and ScAs, but on r²SCAN's bands not in Fe₂VAl.", "Doping only moves the Fermi level in the static crystal's bands, which is crude at 10²¹ per cm³. Phonon drag and polarons are left out, and whether the crystal can be so doped or so heated isn't calculated."], "caution": "Some of these results are doubtful; see the notes after them.", "structure": {"cell": {"a": 9.456, "c": 4.581}, "sites": [["In", "2c", "1/3", "2/3", 0.25], ["Mo", "6h", 0.03, 0.1736, 0.25], ["Te", "6h", 0.373, 0.3073, 0.25]], "relaxed_in": "r²SCAN+rVV10", "starting_structure": "a calculated one from the Materials Project"}, "values": {"seebeck_coefficient_microvolt_per_K": null}, "ground_state": {"method": "r²SCAN+rVV10", "program": "dft", "energy_above_hull_meV_per_atom": 0, "magnetic_order": "none"}, "notes_on_the_results": {"notes": ["The interpolation misses further points near the edges by about 12 meV, which is more than our check allows. So the figures are only a guide, and aren't counted as this crystal's values.", "The bands are r²SCAN's, corrected by a fit to HSE06's own levels at 36 k-points. Near the edges the fit misses a point that is left out of it by about 3 meV, on average.", "The bands have an overlap of 0.19 eV, against an overlap of 0.21 eV in r²SCAN with spin–orbit coupling. A narrow gap or an overlap can change much with the method, and these results with it.", "Within 0.3 eV of their bottom, the conduction bands have minima at A (one valley). Valleys with a barrier of under 15 meV between them count as one.", "If the real crystal has a gap, even HSE06 may leave it too narrow or closed, since the structure was relaxed without one, which can move the bonds that set it.", "The undoped crystal's own electrons and holes change the coefficient by 10 μV/K or more up to 10²⁰ per cm³ at 300 K, up to 10²⁰ at 600 K and up to 10²¹ at 900 K, and the second set's often at heavier doping and lower temperature too. Those values, of which some even have their sign reversed, hang on the overlap, and on giving electrons and holes the same relaxation time.", "The undoped values hang on the overlap, and the coefficient above all on the assumption that electrons and holes have the same relaxation time. At 900 K the two sets disagree even in its sign, so the bands alone don't settle it.", "The values without an axis are for grains of all orientations side by side. It can conduct under 5% as well in the plane of a and b as it does at best, so the coefficient there is of little use, and a few carriers of the other sign can set it.", "The highest power factor is sought among the dopings of 10¹⁷ to 10²¹ per cm³ that give the coefficient the carriers' own sign, and leave the Fermi level within 0.5 eV of the overlap. At 300, 600 and 900 K it is still rising at one of those limits. At 300, 600 and 900 K its coefficient is under 100 μV/K in size, so the carriers' own conduction of heat would leave a poor thermoelectric."]}, "run_times": {"this_property": ["r²SCAN single point, 2 runs (14 atoms): 8 s (45 k-points) and 12 s (128 k-points) on 4 vCPUs (AMD EPYC).", "r²SCAN single point (14 atoms, 297 k-points): 9 s on 16 vCPUs (AMD EPYC).", "r²SCAN single point with band energies, 2 runs (14 atoms, 112 k-points): 14 s (bands at 58 k-points) and 26 s (bands at 283 k-points) on 16 vCPUs (AMD EPYC).", "r²SCAN single point with band energies (14 atoms, 112 k-points, bands at 17 k-points): 18 s on 4 vCPUs (AMD EPYC).", "r²SCAN+SOC single point with band energies, 11 runs (14 atoms, 63 k-points): from 15 s (bands at 6 k-points) to 58 s (bands at 62 k-points) on 16 vCPUs (AMD EPYC), summing to 7.4 min.", "Gaussian-process model of a hybrid's correction to the bands, 3 runs: 1 to 2 s each on 4 vCPUs (AMD EPYC), summing to 5 s.", "HSE06+SOC single point with band energies, 5 runs (14 atoms, 16 k-points, bands at 6 k-points, light settings): 2.4 to 2.5 min each on 32 vCPUs (AMD EPYC), summing to 12 min.", "BoltzTraP2, band interpolation and Boltzmann transport (14 atoms, 10 bands, 379 irreducible k-points): 10 s on 4 vCPUs (AMD EPYC).", "BoltzTraP2, band interpolation and search for valleys (14 atoms, 10 bands, 379 irreducible k-points): 7 s on 4 vCPUs (AMD EPYC).", "Together these used 8.7 vCPU-hours."]}}